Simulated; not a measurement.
{"series": "exchange with a surface group, as the face changes (reaction: SiH₄(g) + H* → SiH₃* + H₂(g); crystal: Si; cover of the other sites: H)", "what_changes": "the face", "about": "These values are gathered from the members' own records, and the series may have further members that aren't given here. A pair of members is compared in the methods that have both. The methods disagree on it if two put it in opposite orders, each by more than any stated margin, and it's otherwise too close to tell if one is within that margin. Signs are counted likewise. A percentage is null where the mean size is within the margin. Agreement between methods doesn't show that they're right.", "quantities": [{"quantity": "the barrier from the lowest earlier minimum on the surface to the saddle, in eV", "methods_and_checks": ["Plane-wave PAW DFT on slabs in the DFT code, with no zero-point terms. A learned potential proposed the structures, r²SCAN+rVV10 converged them, and any other method is a single point on those. This sort of step hasn't been checked against measurements. Where 17 of our saddles' energies from the gas were set against experiments, mostly for small molecules on silicon and metals, r²SCAN+rVV10 was off by 0.38 eV on average (70% of their mean size), and too low in 16. On the same structures the error was 0.30 eV (55%) in rev-vdW-DF2, 0.28 eV (51%) in RPBE. RPBE has no dispersion term, so can put a state that dispersion binds, as it does a large adsorbed molecule, far too high. The methods' agreement is therefore also counted without it. A value “on a cluster” is a hybrid's on the slab, corrected to the named method on a cluster that is cut from it, and so isn't independent of that hybrid's."], "members": [{"member": "(001)-2×1 with rebonded SB steps, at a surface Si atom that is rebonded to a step", "r²SCAN+rVV10": 2.28, "CCSD(T) on a cluster": 2.48, "HSE06-D3(BJ)": 2.28, "rev-vdW-DF2": 2.17, "RPBE": 2.26, "ωB97M-V": 2.42}, {"member": "(001)-2×1 with unrebonded SB steps, at a surface Si atom at a step's edge", "note": "Its own record lists a doubt.", "r²SCAN+rVV10": 2.33, "CCSD(T) on a cluster": 2.54, "HSE06-D3(BJ)": 2.36, "rev-vdW-DF2": 2.21, "RPBE": 2.24, "ωB97M-V": 2.48}, {"member": "(001)-2×1, at a surface Si atom", "r²SCAN+rVV10": 2.4, "CCSD(T) on a cluster": 2.63, "HSE06-D3(BJ)": 2.47, "rev-vdW-DF2": 2.29, "RPBE": 2.2, "ωB97M-V": 2.57}, {"member": "(110), at a surface Si atom", "r²SCAN+rVV10": 2.34, "CCSD(T) on a cluster": 2.54, "HSE06-D3(BJ)": 2.38, "rev-vdW-DF2": 2.23, "RPBE": 2.26, "ωB97M-V": 2.49}, {"member": "(111), at a surface Si atom", "r²SCAN+rVV10": 2.37, "CCSD(T) on a cluster": 2.57, "HSE06-D3(BJ)": 2.41, "rev-vdW-DF2": 2.25, "RPBE": 2.27, "ωB97M-V": 2.52}], "agreement": {"margin": 0.03, "all methods but CCSD(T) on a cluster and RPBE": {"on_each_member's_sign": {"agree": 5, "disagree": 0}, "on_each_pair's_order": {"agree": 7, "disagree": 0, "too_close_to_tell": 3}}, "all methods": {"on_each_member's_sign": {"agree": 5, "disagree": 0}, "on_each_pair's_order": {"agree": 0, "disagree": 4, "too_close_to_tell": 6}}, "HSE06-D3(BJ) against r²SCAN+rVV10": {"on_each_member's_sign": {"agree": 5, "disagree": 0}, "on_each_pair's_order": {"agree": 7, "disagree": 0, "too_close_to_tell": 3}, "mean_difference": 0.036, "mean_absolute_difference_as_percent_of_the_mean_size": 1.5, "mean_absolute_difference_in_changes_between_members_as_percent_of_their_mean_size": 53.6}, "rev-vdW-DF2 against r²SCAN+rVV10": {"on_each_member's_sign": {"agree": 5, "disagree": 0}, "on_each_pair's_order": {"agree": 7, "disagree": 0, "too_close_to_tell": 3}, "mean_difference": -0.114, "mean_absolute_difference_as_percent_of_the_mean_size": 4.9, "mean_absolute_difference_in_changes_between_members_as_percent_of_their_mean_size": 10.7}, "ωB97M-V against r²SCAN+rVV10": {"on_each_member's_sign": {"agree": 5, "disagree": 0}, "on_each_pair's_order": {"agree": 7, "disagree": 0, "too_close_to_tell": 3}, "mean_difference": 0.152, "mean_absolute_difference_as_percent_of_the_mean_size": 6.5, "mean_absolute_difference_in_changes_between_members_as_percent_of_their_mean_size": 21.4}, "CCSD(T) on a cluster against r²SCAN+rVV10": {"on_each_member's_sign": {"agree": 5, "disagree": 0}, "on_each_pair's_order": {"agree": 6, "disagree": 0, "too_close_to_tell": 4}, "mean_difference": 0.208, "mean_absolute_difference_as_percent_of_the_mean_size": 8.9, "mean_absolute_difference_in_changes_between_members_as_percent_of_their_mean_size": 25.0}, "RPBE against r²SCAN+rVV10": {"on_each_member's_sign": {"agree": 5, "disagree": 0}, "on_each_pair's_order": {"agree": 0, "disagree": 3, "too_close_to_tell": 7}, "mean_difference": -0.098, "mean_absolute_difference_as_percent_of_the_mean_size": 4.2, "mean_absolute_difference_in_changes_between_members_as_percent_of_their_mean_size": 135.7}}}, {"quantity": "the largest rise on the whole way from the reactants to the products, any desorption included, in eV", "methods_and_checks": ["Plane-wave PAW DFT on slabs in the DFT code, with no zero-point terms. A learned potential proposed the structures, r²SCAN+rVV10 converged them, and any other method is a single point on those. This sort of step hasn't been checked against measurements. Where 17 of our saddles' energies from the gas were set against experiments, mostly for small molecules on silicon and metals, r²SCAN+rVV10 was off by 0.38 eV on average (70% of their mean size), and too low in 16. On the same structures the error was 0.30 eV (55%) in rev-vdW-DF2, 0.28 eV (51%) in RPBE. RPBE has no dispersion term, so can put a state that dispersion binds, as it does a large adsorbed molecule, far too high. The methods' agreement is therefore also counted without it. A value “on a cluster” is a hybrid's on the slab, corrected to the named method on a cluster that is cut from it, and so isn't independent of that hybrid's."], "members": [{"member": "(001)-2×1 with rebonded SB steps, at a surface Si atom that is rebonded to a step", "r²SCAN+rVV10": 2.28, "CCSD(T) on a cluster": 2.48, "HSE06-D3(BJ)": 2.28, "rev-vdW-DF2": 2.17, "RPBE": 2.39, "ωB97M-V": 2.42}, {"member": "(001)-2×1 with unrebonded SB steps, at a surface Si atom at a step's edge", "note": "Its own record lists a doubt.", "r²SCAN+rVV10": 2.33, "CCSD(T) on a cluster": 2.54, "HSE06-D3(BJ)": 2.36, "rev-vdW-DF2": 2.21, "RPBE": 2.38, "ωB97M-V": 2.48}, {"member": "(001)-2×1, at a surface Si atom", "r²SCAN+rVV10": 2.4, "CCSD(T) on a cluster": 2.63, "HSE06-D3(BJ)": 2.47, "rev-vdW-DF2": 2.29, "RPBE": 2.38, "ωB97M-V": 2.57}, {"member": "(110), at a surface Si atom", "r²SCAN+rVV10": 2.34, "CCSD(T) on a cluster": 2.54, "HSE06-D3(BJ)": 2.38, "rev-vdW-DF2": 2.23, "RPBE": 2.34, "ωB97M-V": 2.49}, {"member": "(111), at a surface Si atom", "r²SCAN+rVV10": 2.37, "CCSD(T) on a cluster": 2.57, "HSE06-D3(BJ)": 2.41, "rev-vdW-DF2": 2.25, "RPBE": 2.36, "ωB97M-V": 2.52}], "agreement": {"margin": 0.03, "all methods but CCSD(T) on a cluster and RPBE": {"on_each_member's_sign": {"agree": 5, "disagree": 0}, "on_each_pair's_order": {"agree": 7, "disagree": 0, "too_close_to_tell": 3}}, "all methods": {"on_each_member's_sign": {"agree": 5, "disagree": 0}, "on_each_pair's_order": {"agree": 1, "disagree": 1, "too_close_to_tell": 8}}, "HSE06-D3(BJ) against r²SCAN+rVV10": {"on_each_member's_sign": {"agree": 5, "disagree": 0}, "on_each_pair's_order": {"agree": 7, "disagree": 0, "too_close_to_tell": 3}, "mean_difference": 0.036, "mean_absolute_difference_as_percent_of_the_mean_size": 1.5, "mean_absolute_difference_in_changes_between_members_as_percent_of_their_mean_size": 53.6}, "rev-vdW-DF2 against r²SCAN+rVV10": {"on_each_member's_sign": {"agree": 5, "disagree": 0}, "on_each_pair's_order": {"agree": 7, "disagree": 0, "too_close_to_tell": 3}, "mean_difference": -0.114, "mean_absolute_difference_as_percent_of_the_mean_size": 4.9, "mean_absolute_difference_in_changes_between_members_as_percent_of_their_mean_size": 10.7}, "ωB97M-V against r²SCAN+rVV10": {"on_each_member's_sign": {"agree": 5, "disagree": 0}, "on_each_pair's_order": {"agree": 7, "disagree": 0, "too_close_to_tell": 3}, "mean_difference": 0.152, "mean_absolute_difference_as_percent_of_the_mean_size": 6.5, "mean_absolute_difference_in_changes_between_members_as_percent_of_their_mean_size": 21.4}, "CCSD(T) on a cluster against r²SCAN+rVV10": {"on_each_member's_sign": {"agree": 5, "disagree": 0}, "on_each_pair's_order": {"agree": 6, "disagree": 0, "too_close_to_tell": 4}, "mean_difference": 0.208, "mean_absolute_difference_as_percent_of_the_mean_size": 8.9, "mean_absolute_difference_in_changes_between_members_as_percent_of_their_mean_size": 25.0}, "RPBE against r²SCAN+rVV10": {"on_each_member's_sign": {"agree": 5, "disagree": 0}, "on_each_pair's_order": {"agree": 1, "disagree": 1, "too_close_to_tell": 8}, "mean_difference": 0.026, "mean_absolute_difference_as_percent_of_the_mean_size": 1.6, "mean_absolute_difference_in_changes_between_members_as_percent_of_their_mean_size": 114.3}}}, {"quantity": "the saddle's energy from the gas, in eV", "methods_and_checks": ["Plane-wave PAW DFT on slabs in the DFT code, with no zero-point terms. A learned potential proposed the structures, r²SCAN+rVV10 converged them, and any other method is a single point on those. This sort of step hasn't been checked against measurements. Where 17 of our saddles' energies from the gas were set against experiments, mostly for small molecules on silicon and metals, r²SCAN+rVV10 was off by 0.38 eV on average (70% of their mean size), and too low in 16. On the same structures the error was 0.30 eV (55%) in rev-vdW-DF2, 0.28 eV (51%) in RPBE. RPBE has no dispersion term, so can put a state that dispersion binds, as it does a large adsorbed molecule, far too high. The methods' agreement is therefore also counted without it. A value “on a cluster” is a hybrid's on the slab, corrected to the named method on a cluster that is cut from it, and so isn't independent of that hybrid's."], "members": [{"member": "(001)-2×1 with rebonded SB steps, at a surface Si atom that is rebonded to a step", "r²SCAN+rVV10": 2.08, "CCSD(T) on a cluster": 2.23, "HSE06-D3(BJ)": 2.0, "rev-vdW-DF2": 1.96, "RPBE": 2.39, "ωB97M-V": 2.16}, {"member": "(001)-2×1 with unrebonded SB steps, at a surface Si atom at a step's edge", "note": "Its own record lists a doubt.", "r²SCAN+rVV10": 2.15, "CCSD(T) on a cluster": 2.3, "HSE06-D3(BJ)": 2.09, "rev-vdW-DF2": 2.02, "RPBE": 2.38, "ωB97M-V": 2.24}, {"member": "(001)-2×1, at a surface Si atom", "r²SCAN+rVV10": 2.21, "CCSD(T) on a cluster": 2.37, "HSE06-D3(BJ)": 2.17, "rev-vdW-DF2": 2.09, "RPBE": 2.38, "ωB97M-V": 2.31}, {"member": "(110), at a surface Si atom", "r²SCAN+rVV10": 2.21, "CCSD(T) on a cluster": 2.38, "HSE06-D3(BJ)": 2.18, "rev-vdW-DF2": 2.08, "RPBE": 2.34, "ωB97M-V": 2.32}, {"member": "(111), at a surface Si atom", "r²SCAN+rVV10": 2.25, "CCSD(T) on a cluster": 2.4, "HSE06-D3(BJ)": 2.2, "rev-vdW-DF2": 2.11, "RPBE": 2.36, "ωB97M-V": 2.34}], "agreement": {"margin": 0.03, "all methods but CCSD(T) on a cluster and RPBE": {"on_each_member's_sign": {"agree": 5, "disagree": 0}, "on_each_pair's_order": {"agree": 7, "disagree": 0, "too_close_to_tell": 3}}, "all methods": {"on_each_member's_sign": {"agree": 5, "disagree": 0}, "on_each_pair's_order": {"agree": 0, "disagree": 2, "too_close_to_tell": 8}}, "HSE06-D3(BJ) against r²SCAN+rVV10": {"on_each_member's_sign": {"agree": 5, "disagree": 0}, "on_each_pair's_order": {"agree": 7, "disagree": 0, "too_close_to_tell": 3}, "mean_difference": -0.052, "mean_absolute_difference_as_percent_of_the_mean_size": 2.4, "mean_absolute_difference_in_changes_between_members_as_percent_of_their_mean_size": 30.0}, "rev-vdW-DF2 against r²SCAN+rVV10": {"on_each_member's_sign": {"agree": 5, "disagree": 0}, "on_each_pair's_order": {"agree": 7, "disagree": 0, "too_close_to_tell": 3}, "mean_difference": -0.128, "mean_absolute_difference_as_percent_of_the_mean_size": 5.9, "mean_absolute_difference_in_changes_between_members_as_percent_of_their_mean_size": 12.5}, "ωB97M-V against r²SCAN+rVV10": {"on_each_member's_sign": {"agree": 5, "disagree": 0}, "on_each_pair's_order": {"agree": 7, "disagree": 0, "too_close_to_tell": 3}, "mean_difference": 0.094, "mean_absolute_difference_as_percent_of_the_mean_size": 4.3, "mean_absolute_difference_in_changes_between_members_as_percent_of_their_mean_size": 17.5}, "CCSD(T) on a cluster against r²SCAN+rVV10": {"on_each_member's_sign": {"agree": 5, "disagree": 0}, "on_each_pair's_order": {"agree": 7, "disagree": 0, "too_close_to_tell": 3}, "mean_difference": 0.156, "mean_absolute_difference_as_percent_of_the_mean_size": 7.2, "mean_absolute_difference_in_changes_between_members_as_percent_of_their_mean_size": 12.5}, "RPBE against r²SCAN+rVV10": {"on_each_member's_sign": {"agree": 5, "disagree": 0}, "on_each_pair's_order": {"agree": 0, "disagree": 2, "too_close_to_tell": 8}, "mean_difference": 0.19, "mean_absolute_difference_as_percent_of_the_mean_size": 8.7, "mean_absolute_difference_in_changes_between_members_as_percent_of_their_mean_size": 125.0}}}, {"quantity": "the adsorption energy, in eV", "methods_and_checks": ["Plane-wave PAW DFT on slabs in the DFT code, with no zero-point terms. A learned potential proposed the structures, r²SCAN+rVV10 converged them, and any other method is a single point on those. This sort of step hasn't been checked against measurements. Where 17 of our saddles' energies from the gas were set against experiments, mostly for small molecules on silicon and metals, r²SCAN+rVV10 was off by 0.38 eV on average (70% of their mean size), and too low in 16. On the same structures the error was 0.30 eV (55%) in rev-vdW-DF2, 0.28 eV (51%) in RPBE. RPBE has no dispersion term, so can put a state that dispersion binds, as it does a large adsorbed molecule, far too high. The methods' agreement is therefore also counted without it. A value “on a cluster” is a hybrid's on the slab, corrected to the named method on a cluster that is cut from it, and so isn't independent of that hybrid's."], "members": [{"member": "(001)-2×1 with rebonded SB steps, at a surface Si atom that is rebonded to a step", "r²SCAN+rVV10": -0.2, "CCSD(T) on a cluster": -0.26, "HSE06-D3(BJ)": -0.28, "rev-vdW-DF2": -0.2, "RPBE": 0.13, "ωB97M-V": -0.27}, {"member": "(001)-2×1 with unrebonded SB steps, at a surface Si atom at a step's edge", "note": "Its own record lists a doubt.", "r²SCAN+rVV10": -0.18, "CCSD(T) on a cluster": -0.23, "HSE06-D3(BJ)": -0.27, "rev-vdW-DF2": -0.19, "RPBE": 0.15, "ωB97M-V": -0.24}, {"member": "(001)-2×1, at a surface Si atom", "r²SCAN+rVV10": -0.19, "CCSD(T) on a cluster": -0.26, "HSE06-D3(BJ)": -0.3, "rev-vdW-DF2": -0.2, "RPBE": 0.18, "ωB97M-V": -0.27}, {"member": "(110), at a surface Si atom", "r²SCAN+rVV10": -0.13, "CCSD(T) on a cluster": -0.17, "HSE06-D3(BJ)": -0.2, "rev-vdW-DF2": -0.15, "RPBE": 0.08, "ωB97M-V": -0.17}, {"member": "(111), at a surface Si atom", "r²SCAN+rVV10": -0.12, "CCSD(T) on a cluster": -0.17, "HSE06-D3(BJ)": -0.21, "rev-vdW-DF2": -0.14, "RPBE": 0.09, "ωB97M-V": -0.17}], "agreement": {"margin": 0.03, "all methods but CCSD(T) on a cluster and RPBE": {"on_each_member's_sign": {"agree": 5, "disagree": 0}, "on_each_pair's_order": {"agree": 6, "disagree": 0, "too_close_to_tell": 4}}, "all methods": {"on_each_member's_sign": {"agree": 0, "disagree": 5}, "on_each_pair's_order": {"agree": 0, "disagree": 6, "too_close_to_tell": 4}}, "HSE06-D3(BJ) against r²SCAN+rVV10": {"on_each_member's_sign": {"agree": 5, "disagree": 0}, "on_each_pair's_order": {"agree": 6, "disagree": 0, "too_close_to_tell": 4}, "mean_difference": -0.088, "mean_absolute_difference_as_percent_of_the_mean_size": 53.7, "mean_absolute_difference_in_changes_between_members_as_percent_of_their_mean_size": 40.9}, "rev-vdW-DF2 against r²SCAN+rVV10": {"on_each_member's_sign": {"agree": 5, "disagree": 0}, "on_each_pair's_order": {"agree": 6, "disagree": 0, "too_close_to_tell": 4}, "mean_difference": -0.012, "mean_absolute_difference_as_percent_of_the_mean_size": 7.3, "mean_absolute_difference_in_changes_between_members_as_percent_of_their_mean_size": 22.7}, "ωB97M-V against r²SCAN+rVV10": {"on_each_member's_sign": {"agree": 5, "disagree": 0}, "on_each_pair's_order": {"agree": 6, "disagree": 0, "too_close_to_tell": 4}, "mean_difference": -0.06, "mean_absolute_difference_as_percent_of_the_mean_size": 36.6, "mean_absolute_difference_in_changes_between_members_as_percent_of_their_mean_size": 45.5}, "CCSD(T) on a cluster against r²SCAN+rVV10": {"on_each_member's_sign": {"agree": 5, "disagree": 0}, "on_each_pair's_order": {"agree": 6, "disagree": 0, "too_close_to_tell": 4}, "mean_difference": -0.054, "mean_absolute_difference_as_percent_of_the_mean_size": 32.9, "mean_absolute_difference_in_changes_between_members_as_percent_of_their_mean_size": 31.8}, "RPBE against r²SCAN+rVV10": {"on_each_member's_sign": {"agree": 0, "disagree": 5}, "on_each_pair's_order": {"agree": 0, "disagree": 6, "too_close_to_tell": 4}, "mean_difference": 0.29, "mean_absolute_difference_as_percent_of_the_mean_size": 176.8, "mean_absolute_difference_in_changes_between_members_as_percent_of_their_mean_size": 200.0}}}, {"quantity": "the reaction energy, in eV", "methods_and_checks": ["Plane-wave PAW DFT on slabs in the DFT code, with no zero-point terms. A learned potential proposed the structures, r²SCAN+rVV10 converged them, and any other method is a single point on those. This sort of step hasn't been checked against measurements. Where 17 of our saddles' energies from the gas were set against experiments, mostly for small molecules on silicon and metals, r²SCAN+rVV10 was off by 0.38 eV on average (70% of their mean size), and too low in 16. On the same structures the error was 0.30 eV (55%) in rev-vdW-DF2, 0.28 eV (51%) in RPBE. RPBE has no dispersion term, so can put a state that dispersion binds, as it does a large adsorbed molecule, far too high. The methods' agreement is therefore also counted without it. A value “on a cluster” is a hybrid's on the slab, corrected to the named method on a cluster that is cut from it, and so isn't independent of that hybrid's."], "members": [{"member": "(001)-2×1 with rebonded SB steps, at a surface Si atom that is rebonded to a step", "r²SCAN+rVV10": -0.16, "CCSD(T) on a cluster": -0.13, "HSE06-D3(BJ)": -0.27, "rev-vdW-DF2": -0.21, "RPBE": 0.01, "ωB97M-V": -0.08}, {"member": "(001)-2×1 with unrebonded SB steps, at a surface Si atom at a step's edge", "note": "Its own record lists a doubt.", "r²SCAN+rVV10": -0.01, "CCSD(T) on a cluster": -0.01, "HSE06-D3(BJ)": -0.15, "rev-vdW-DF2": -0.04, "RPBE": 0.32, "ωB97M-V": 0.03}, {"member": "(001)-2×1, at a surface Si atom", "r²SCAN+rVV10": -0.17, "CCSD(T) on a cluster": -0.14, "HSE06-D3(BJ)": -0.28, "rev-vdW-DF2": -0.21, "RPBE": 0.02, "ωB97M-V": -0.09}, {"member": "(110), at a surface Si atom", "r²SCAN+rVV10": -0.07, "CCSD(T) on a cluster": -0.05, "HSE06-D3(BJ)": -0.19, "rev-vdW-DF2": -0.11, "RPBE": 0.19, "ωB97M-V": -0.01}, {"member": "(111), at a surface Si atom", "r²SCAN+rVV10": -0.18, "CCSD(T) on a cluster": -0.17, "HSE06-D3(BJ)": -0.3, "rev-vdW-DF2": -0.22, "RPBE": 0.05, "ωB97M-V": -0.12}], "agreement": {"margin": 0.03, "all methods but CCSD(T) on a cluster and RPBE": {"on_each_member's_sign": {"agree": 3, "disagree": 0, "too_close_to_tell": 2}, "on_each_pair's_order": {"agree": 7, "disagree": 0, "too_close_to_tell": 3}}, "all methods": {"on_each_member's_sign": {"agree": 0, "disagree": 3, "too_close_to_tell": 2}, "on_each_pair's_order": {"agree": 7, "disagree": 1, "too_close_to_tell": 2}}, "HSE06-D3(BJ) against r²SCAN+rVV10": {"on_each_member's_sign": {"agree": 4, "disagree": 0, "too_close_to_tell": 1}, "on_each_pair's_order": {"agree": 7, "disagree": 0, "too_close_to_tell": 3}, "mean_difference": -0.12, "mean_absolute_difference_as_percent_of_the_mean_size": 101.7, "mean_absolute_difference_in_changes_between_members_as_percent_of_their_mean_size": 15.9}, "rev-vdW-DF2 against r²SCAN+rVV10": {"on_each_member's_sign": {"agree": 4, "disagree": 0, "too_close_to_tell": 1}, "on_each_pair's_order": {"agree": 7, "disagree": 0, "too_close_to_tell": 3}, "mean_difference": -0.04, "mean_absolute_difference_as_percent_of_the_mean_size": 33.9, "mean_absolute_difference_in_changes_between_members_as_percent_of_their_mean_size": 9.1}, "ωB97M-V against r²SCAN+rVV10": {"on_each_member's_sign": {"agree": 3, "disagree": 0, "too_close_to_tell": 2}, "on_each_pair's_order": {"agree": 7, "disagree": 0, "too_close_to_tell": 3}, "mean_difference": 0.064, "mean_absolute_difference_as_percent_of_the_mean_size": 54.2, "mean_absolute_difference_in_changes_between_members_as_percent_of_their_mean_size": 22.7}, "CCSD(T) on a cluster against r²SCAN+rVV10": {"on_each_member's_sign": {"agree": 4, "disagree": 0, "too_close_to_tell": 1}, "on_each_pair's_order": {"agree": 7, "disagree": 0, "too_close_to_tell": 3}, "mean_difference": 0.018, "mean_absolute_difference_as_percent_of_the_mean_size": 15.3, "mean_absolute_difference_in_changes_between_members_as_percent_of_their_mean_size": 18.2}, "RPBE against r²SCAN+rVV10": {"on_each_member's_sign": {"agree": 0, "disagree": 2, "too_close_to_tell": 3}, "on_each_pair's_order": {"agree": 7, "disagree": 0, "too_close_to_tell": 3}, "mean_difference": 0.236, "mean_absolute_difference_as_percent_of_the_mean_size": 200.0, "mean_absolute_difference_in_changes_between_members_as_percent_of_their_mean_size": 88.6}}}]}